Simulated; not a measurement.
{"formula": "Ba(ClO3)2·H2O", "space_group": "C2/c", "property": "point defect", "of": {"defect": "interstitial Li"}, "method": {"name": "HSE06 supercell at one k-point, with the atoms held where r²SCAN left them after a search in PBEsol, and corrected for its size", "program": "VASP 6.6.1, with our DFT code for the band gap and the permittivities, and pydefect 0.10.1 for the correction"}, "notes": ["Charges from +1 to −3 were calculated, in a supercell of 96 atoms whose images lie 11.9 Å apart. There, at one mean-value k-point, away from Γ, VASP relaxed eleven defect structures with PBEsol, and then, with r²SCAN, the best at each charge that the defect held. A relaxation stops, often at its first step in the second functional, once it is predicted to gain under 4 meV more in the first or 8 meV in the second, and that gain is counted. One that runs out of steps may have up to 50 meV left. The size correction (after Kumagai and Oba) uses a static permittivity of 6.2 to 7.9 by axis.", "Only its likeliest places were calculated, so a lower one may have been missed. Only the nearest neighbours are listed, so longer bonds may be left out.", "The remaining notes are on the crystal's structure and ground state.", "The gap in r²SCAN is typically 20 to 30% too narrow, by our tests."], "caution": "Some of these results are doubtful; see the notes after them.", "values": {"host_band_gap_eV": 7.1, "stable_charges": [1], "further_charges_may_be_stable": true, "transition_levels": []}, "structure": {"cell": {"a": 12.572, "b": 7.858, "c": 8.922, "beta": 131.6}, "sites": [["Ba", "4e", 0, 0.1441, 0.25], ["H", "8f", 0.0419, 0.2715, 0.8651], ["Cl", "8f", 0.1953, 0.4755, 0.6928], ["O", "4e", 0, 0.8008, 0.25], ["O", "8f", 0.1153, 0.3605, 0.1191], ["O", "8f", 0.1523, 0.0174, 0.6364], ["O", "8f", 0.191, 0.4106, 0.5306]], "relaxed_in": "r²SCAN", "starting_structure": "a measured one from the Crystallography Open Database"}, "ground_state": {"method": "r²SCAN", "program": "our DFT code", "energy_above_hull_meV_per_atom": 97, "magnetic_order": "none"}, "notes_on_the_results": {"notes": ["VASP then ran HSE06 on five of the defect's structures and on the perfect cell, with the atoms held. Those are the states that were stable in r²SCAN or might become so, and the hybrid hasn't tested any other charge. The valence-band top is the perfect cell's highest level, moved by r²SCAN's step from its k-point to the true top, and the gap of 7.1 eV is HSE06's by our DFT code.", "The study in r²SCAN has these doubts. A charge more negative than 0 would be unusual for this defect, and isn't counted. Whether a charge more negative than +1 is stable isn't known, since that turns on an energy that this method can't give. The hybrid ran only on its structures, so a level beside a charge of −1 isn't settled here either.", "As the Fermi level rises through the gap, the defect's charge seems to go from +1 to −1, then −2, then −3. (+1/−1) isn't settled, and came out 4.13 eV above the valence-band top and 2.97 eV below the conduction-band bottom. It takes more than one electron at once (negative U), and there the charge 0 lies 0.59 eV higher. (−1/−2) isn't settled, and came out 4.79 eV above the valence-band top and 2.31 eV below the conduction-band bottom. (−2/−3) isn't settled, and came out 5.95 eV above the valence-band top and 1.15 eV below the conduction-band bottom.", "Counting from the valence-band top, the study from r²SCAN's energies, in the same gap, has (+1/−1) at 4.02 eV; (−1/−2) at 4.57 eV; (−2/−3) at 5.78 eV. Not all of that study's levels are settled.", "At a charge of +1, it has 4 O at 1.94 to 2.08 Å, and one H atom has moved 1.2 Å away from it. At a charge of −1, it has 3 O at 1.82 to 1.99 Å and 1 H at 1.84 Å, and one H atom has moved 1.2 Å away from it. At a charge of −2, with one unpaired electron and 81% of the atoms' spin on one O, it has 2 H at 1.82 to 2.36 Å, 3 O at 1.87 to 1.96 Å and 1 Cl at 2.37 Å, and one H atom has moved 1.1 Å away from it. At a charge of −3, it has 4 O at 1.90 to 2.16 Å and 2 H at 1.98 to 2.18 Å, and one H atom has moved 1.0 Å off its site.", "At a charge of −1, HSE06 leaves a force of 1.2 eV/Å, net of any in the perfect cell, on an atom, so that state might gain up to some tenths of an eV by relaxing.", "At a charge of −1 or −2 or −3 the defect has more electrons than its kind usually holds. The extra electrons may be trapped on the host's atoms beside it, and no run shows whether they would be lower if trapped far away.", "HSE06 often makes so wide a gap too narrow, by a few tenths of an eV or, in the widest, by over 2 eV, so levels may lie further from one edge or both than is given, and one just inside the true gap may be missed."], "on_the_method": {"known_error": "This sort of defect wasn't checked systematically, but donors' levels deeper than 0.1 eV were 0.3 eV from measured ones on average, and anion vacancies' 0.5 eV."}}, "run_times": {"this_property": ["Our DFT code, r²SCAN single point (24 atoms, 3×3×3 k-mesh): 10 s on 4 vCPUs (Intel Xeon).", "Our DFT code, HSE06 single point with band energies (24 atoms, 16 k-points, bands at 4 k-points): 65 s on 16 vCPUs (AMD EPYC).", "Our DFT code, r²SCAN single point with band energies (24 atoms, 60 k-points, bands at 4 k-points): 9 s on 16 vCPUs (Intel Xeon).", "Our DFT code, r²SCAN DFPT Γ-point phonons, permittivity and Born charges with their ground state (24 atoms, 3×3×3 k-mesh, further k-points of its own for the field's response): 28 s on 16 vCPUs (AMD EPYC).", "pydefect, finite-size charge corrections, 18 runs: 2 to 3 s each on 4 vCPUs, summing to 43 s.", "Its runs, timed or not, include those on the perfect crystal, and the semilocal search for the defect's structures."]}}